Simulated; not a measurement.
{"formula": "AsP3", "space_group": "R3m", "property": "effective masses", "method": {"name": "r²SCAN+rVV10 without spin–orbit coupling or phonons, as the bare bands' conductivity masses, averaged over each edge's carriers at 300 K", "program": "The DFT code and BoltzTraP2 26.3.1"}, "notes": ["A carrier's mass is the harmonic mean over directions.", "The distance to the next band is the least at one k-point, among the states within 0.1 eV of the edge.", "Coordinates of k are in the reciprocal axes of the conventional cell."], "caution": "Some of these results are doubtful; see the notes after them.", "structure": {"cell": {"a": 3.354, "c": 28.281}, "sites": [["As", "3a", 0, 0, 0], ["P", "3a", 0, 0, 0.1642], ["P", "3a", 0, 0, 0.38], ["P", "3a", 0, 0, 0.5403]], "relaxed_in": "r²SCAN+rVV10", "starting_structure": "a calculated one from the Alexandria database"}, "values": {"electron_mass_mₑ": 0.29, "electron_masses_by_direction_mₑ": {"in the ab plane": 0.22, "along c": 0.74}, "electron_density_of_states_mass_mₑ": 1.2, "effective_density_of_conduction_states_at_300_K_per_cm3": 3.4e+19, "conduction_bottom_at": "near k = (0.38, 0, 0.58)", "distance_to_the_next_conduction_band_eV": 0.82, "hole_mass_mₑ": 0.52, "hole_masses_by_direction_mₑ": {"in the ab plane": 3.2, "along c": 0.19}, "hole_density_of_states_mass_mₑ": 1.5, "effective_density_of_valence_states_at_300_K_per_cm3": 4.7e+19, "valence_top_at": "Γ", "distance_to_the_next_valence_band_eV": 0.9}, "ground_state": {"method": "r²SCAN+rVV10", "program": "dft", "energy_above_hull_meV_per_atom": 79, "magnetic_order": "none"}, "notes_on_the_results": {"notes": ["The gap of these bands, 0.22 eV, is well under HSE06's with spin–orbit coupling, 0.65, so a light band's mass is probably too light.", "The remaining notes are on the crystal's structure and ground state.", "The crystal's relaxation moved far from the starting structure.", "Another structure of this formula, one from Alexandria in space group Cm, lies 17 meV per atom below the crystal.", "In r²SCAN+rVV10, a gap as narrow as this crystal's is often half the real one, or less."], "on_the_method": {"known_error": "These bands' gap is far from HSE06's, which our tests don't cover, and a light band's mass can then be off by a factor of two or more."}}, "run_times": {"this_property": ["r²SCAN+rVV10 single point with band energies, 6 runs (4 atoms, 338 k-points): from 6 s (bands at 1 k-point) to 26 s (bands at 320 k-points) on 4 vCPUs (Intel Xeon), summing to 85 s.", "BoltzTraP2, band interpolation and Boltzmann transport (4 atoms, 2 bands, 562 irreducible k-points): 6 s on 4 vCPUs (AMD EPYC).", "Together these used 6.1 vCPU-minutes."]}}